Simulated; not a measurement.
{"formula": "Rb2SrCeO4", "space_group": "P2/m", "property": "refractive index and optical absorption", "method": {"name": "r²SCAN by independent particles, moved to HSE06's gap, without excitons, local fields, phonons or spin–orbit coupling", "program": "dft", "known_error": "In our tests on 54 crystals with direct gaps over 1.2 eV, it missed the refractive index measured below the gap by 3% on average, while Abbe numbers were about a quarter too high, and absorption near the edge was often only half the measured."}, "notes": ["r²SCAN misplaces the f levels of Ce, so the transitions from or to them are unreliable.", "The onsets share the error of HSE06's gap. In our three tests on gaps that end in an empty f level, HSE06 without spin–orbit coupling lay 0 to 1.1 eV above the measured optical gap.", "The remaining notes are on the crystal's structure and ground state.", "The gap in r²SCAN is typically 20 to 30% too narrow, by our tests."], "caution": "Some of these results are doubtful; see the notes after them.", "values": {"refractive_index_at_long_wavelengths": 1.84, "electronic_permittivity": 3.37, "refractive_index_at_589_nm": 1.88, "refractive_index_at_589_nm_by_polarisation": {"at 40° from c": 1.8, "along b": 1.88, "at 22° from a": 1.94}, "birefringence_at_long_wavelengths": 0.13, "birefringence_at_589_nm": 0.144, "abbe_number": 30, "onset_of_direct_absorption_at_1_per_μm_eV": 4.37, "onset_above_band_gap_eV": 0.31, "onset_of_direct_absorption_at_10_per_μm_eV": 4.72, "direct_absorption_at_589_nm_per_μm": 0, "efficiency_of_an_ideal_solar_cell_0.5_μm_thick_by_direct_absorption_percent": 0.0}, "structure": {"cell": {"a": 6.315, "b": 3.662, "c": 6.833, "beta": 108.12}, "sites": [["Rb", "1a", 0, 0, 0], ["Rb", "1e", 0.5, 0.5, 0], ["Sr", "1f", 0, 0.5, 0.5], ["Ce", "1g", 0.5, 0, 0.5], ["O", "2m", 0.2646, 0, 0.6787], ["O", "2n", 0.2931, 0.5, 0.3172]], "relaxed_in": "r²SCAN", "starting_structure": "a calculated one from the Alexandria database"}, "ground_state": {"method": "r²SCAN", "program": "dft", "energy_above_hull_meV_per_atom": 0, "magnetic_order": "none"}, "notes_on_the_results": {"notes": ["Every transition is moved up by 1.69 eV, which makes the least direct gap 4.14 eV, as in HSE06. The band gap in HSE06 is 4.06 eV, and without phonons nothing is absorbed between the two.", "The transition across r²SCAN's least direct gap, at Γ, is forbidden or nearly so: its Kane energy 2|p|²/m is under 0.01 eV. The first transition at that point whose mean Kane energy is 1 eV or more lies 2.47 eV higher.", "Some polarisation reaches 1 per μm at 4.36 eV, and at 4.51 eV all of them do, a spread of 0.15 eV. The first polarisation lies along b and the last at 3° from c, 90° apart.", "Up to 11 eV, the mean ε₂, smoothed by 0.1 eV, has peaks of 2.0 at 5.5 eV, 3.1 at 6.6 eV and 3.8 at 10.5 eV.", "Spin–orbit coupling, which is left out, narrows the band gap by 0.08 eV, and may move the onsets by as much."]}, "run_times": {"this_property": ["HSE06 single point with band energies (8 atoms, 72 k-points, bands at 4 k-points): 55 s on 16 vCPUs (Intel Xeon).", "r²SCAN single point with independent-particle optics (8 atoms, 120 k-points, 60-point k-mesh for the optics, 79 bands, k·p interpolation between the k-points): 35 s on 4 vCPUs (Intel Xeon).", "r²SCAN single point with independent-particle optics (8 atoms, 120 k-points, 1 k-point for the optics, 31 empty bands): 32 s on 4 vCPUs (Intel Xeon).", "Together these used 19 vCPU-minutes."]}}